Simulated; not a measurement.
{"material": "amorphous Ta₀.₉Be₀.₁O₂.₀₁N₀.₂₂ on monolayer WSe₂", "family": "amorphous insulators on monolayer channels", "design": {"channel": "WSe2", "host": "Ta", "guest": "Be", "share": 0.1, "nitrogen": 0.1}, "what": "one cell of amorphous Ta₀.₉Be₀.₁O₂.₀₁N₀.₂₂", "formula": "Be3Ta27N7O60", "method": "Quenched from the melt with the learned potential PET-MAD, which also gave the vibrations, and relaxed with its cell in r²SCAN (our DFT code). The gap with vibrations is from one snapshot, so its difference from the gap at rest is noisy. A gap is at Γ. It passes over one filled level for every 20 anions, and up to as many empty ones that are spread over fewer than ten atoms. The optical permittivity is from r²SCAN in VASP.", "check_against_measurements": {"summary": "This method failed its check, against 20 barriers for holes by photoemission on MoS₂ and WS₂ of one or more layers. A change of insulator was 1.31 eV off (root mean square), where 0.5 was allowed and predicting no change gives 1.28. The values were 1.0 eV off, and the worst, one each of TiO₂ and ZnO, 2.5 eV. Three changes of channel on silica were 0.95 eV off, against 0.57. Six conduction edges by internal photoemission were from 0.4 eV too low to 1.4 eV too high. These figures are from before hydrogen was tethered to the anions in the melt. The channel's gap, which the barrier for electrons subtracts, is unchecked, as are the density, the permittivity and the bonds.", "properties": {}}, "caveats": ["By our own rule, a cell is partly crystallised if its cations' strongest Bragg peak is over half a perfect crystal's. Glassy ones have 0.15 to 0.4 of it, and some lie between.", "The hybrid's gaps of these glasses can miss those of real films by about 2 eV either way. Silica's is 9.9 eV against a measured 8.9 (Afanas'ev and Stesmans, 2000)."], "quench_ps": 14.1, "partly_crystallised": false, "density_g_cm3": 7.062, "optical_permittivity_zz": 4.189, "gap_ev": {"r2scan": 3.696, "hse06": 4.625, "dielectric_dependent_pbe0": 5.288, "dielectric_dependent_pbe0_with_vibrations": 5.07}, "cations": {"Be": {"anions_around": 3.667, "median_bond_angstrom": 1.627}, "Ta": {"anions_around": 5.556, "median_bond_angstrom": 1.965}}, "largest_force_left_ev_angstrom": 0.049, "structure_from_learned_potential": {"lattice_angstrom": [[11.227, 0.0, 0.0], [0.0, 11.227, 0.0], [0.0, 0.0, 11.227]], "sites_fractional": [["Ta", 0.4948, 0.5133, 0.0181], ["O", 0.161, 0.3374, 0.4418], ["Ta", 0.0653, 0.0551, 0.0593], ["O", 0.4379, 0.4313, 0.7186], ["O", 0.598, 0.7401, 0.7185], ["O", 0.3838, 0.1698, 0.7065], ["Ta", 0.6283, 0.9623, 0.444], ["Ta", 0.5108, 0.6924, 0.5812], ["Ta", 0.0248, 0.1068, 0.6085], ["Ta", 0.0607, 0.4311, 0.5556], ["Ta", 0.363, 0.0507, 0.2385], ["Ta", 0.7729, 0.5412, 0.4387], ["Ta", 0.1445, 0.221, 0.3284], ["O", 0.7683, 0.8213, 0.9118], ["O", 0.1669, 0.9924, 0.9298], ["O", 0.6278, 0.5839, 0.5275], ["O", 0.3049, 0.7631, 0.9656], ["O", 0.8476, 0.6832, 0.5159], ["Be", 0.5298, 0.9512, 0.8701], ["O", 0.2772, 0.2328, 0.9251], ["O", 0.0446, 0.3055, 0.2317], ["N", 0.7643, 0.9187, 0.1353], ["O", 0.9493, 0.0921, 0.198], ["O", 0.3191, 0.2162, 0.2977], ["O", 0.1584, 0.6362, 0.8136], ["N", 0.0569, 0.8792, 0.1141], ["Ta", 0.7851, 0.0774, 0.1922], ["O", 0.4632, 0.122, 0.1178], ["O", 0.4056, 0.6539, 0.44], ["Ta", 0.7153, 0.0808, 0.6844], ["O", 0.532, 0.2638, 0.8977], ["N", 0.7452, 0.8534, 0.3652], ["O", 0.6314, 0.6566, 0.0547], ["O", 0.1514, 0.1038, 0.7096], ["O", 0.4788, 0.0228, 0.3511], ["Ta", 0.5021, 0.2847, 0.6941], ["O", 0.6021, 0.1092, 0.5442], ["O", 0.2372, 0.9498, 0.3273], ["N", 0.736, 0.5933, 0.2831], ["O", 0.5467, 0.8059, 0.213], ["Ta", 0.5584, 0.2515, 0.0561], ["O", 0.6347, 0.0117, 0.8061], ["O", 0.9204, 0.0078, 0.9714], ["O", 0.0301, 0.2143, 0.9954], ["Ta", 0.8902, 0.8511, 0.0227], ["O", 0.3404, 0.4491, 0.3013], ["O", 0.9945, 0.8369, 0.3662], ["Be", 0.3972, 0.3351, 0.2468], ["O", 0.7217, 0.3717, 0.4314], ["O", 0.9875, 0.9399, 0.5782], ["Ta", 0.1758, 0.8091, 0.8744], ["O", 0.1997, 0.694, 0.2608], ["O", 0.0701, 0.1178, 0.4392], ["O", 0.9867, 0.5238, 0.6837], ["O", 0.0025, 0.2793, 0.6002], ["O", 0.3422, 0.4747, 0.9214], ["O", 0.523, 0.8436, 0.5112], ["Ta", 0.8707, 0.8446, 0.4946], ["O", 0.6685, 0.2487, 0.7047], ["O", 0.9969, 0.7592, 0.8979], ["O", 0.1913, 0.403, 0.0762], ["N", 0.7087, 0.1078, 0.3422], ["Ta", 0.958, 0.5958, 0.8294], ["O", 0.4086, 0.0103, 0.8812], ["Ta", 0.2792, 0.5835, 0.3659], ["Ta", 0.7611, 0.5324, 0.1076], ["O", 0.7137, 0.1817, 0.0824], ["N", 0.7462, 0.9396, 0.5774], ["Ta", 0.1242, 0.8445, 0.2663], ["O", 0.8795, 0.1076, 0.7022], ["O", 0.1658, 0.5616, 0.4817], ["Ta", 0.6824, 0.6875, 0.858], ["O", 0.3563, 0.9131, 0.1327], ["Ta", 0.614, 0.2487, 0.4106], ["O", 0.1981, 0.4301, 0.6809], ["Ta", 0.4457, 0.7879, 0.0695], ["O", 0.2316, 0.8683, 0.7425], ["O", 0.5007, 0.3061, 0.5256], ["Ta", 0.0362, 0.3648, 0.0624], ["N", 0.6319, 0.4201, 0.0802], ["O", 0.4139, 0.6245, 0.1153], ["O", 0.8509, 0.7075, 0.1245], ["O", 0.555, 0.5639, 0.8711], ["O", 0.8928, 0.4373, 0.131], ["O", 0.4128, 0.3572, 0.0939], ["Ta", 0.2834, 0.1014, 0.8311], ["O", 0.5351, 0.2921, 0.2732], ["O", 0.5407, 0.8301, 0.9387], ["O", 0.8075, 0.5686, 0.9405], ["Ta", 0.2944, 0.5295, 0.764], ["Ta", 0.7097, 0.7713, 0.2204], ["Be", 0.2976, 0.3553, 0.0009], ["O", 0.0095, 0.4668, 0.9251], ["O", 0.813, 0.6563, 0.7531], ["O", 0.1847, 0.1047, 0.1719], ["O", 0.3736, 0.6496, 0.6756], ["O", 0.9316, 0.4752, 0.4525]]}, "structure_after_r2scan": {"lattice_angstrom": [[11.06, -0.114, -0.014], [-0.114, 11.246, 0.026], [-0.014, 0.026, 11.289]], "sites_fractional": [["Ta", 0.5011, 0.5213, 0.0292], ["O", 0.1557, 0.3042, 0.4543], ["Ta", 0.0666, 0.06, 0.0455], ["O", 0.4514, 0.4372, 0.7208], ["O", 0.6008, 0.7371, 0.7145], ["O", 0.3906, 0.1716, 0.7047], ["Ta", 0.6317, 0.9608, 0.4344], ["Ta", 0.5123, 0.6915, 0.5733], ["Ta", 0.0121, 0.0992, 0.6182], ["Ta", 0.0641, 0.4159, 0.5613], ["Ta", 0.3635, 0.0686, 0.2357], ["Ta", 0.7798, 0.5395, 0.4399], ["Ta", 0.1245, 0.1934, 0.3391], ["O", 0.7602, 0.8135, 0.9064], ["O", 0.1479, 0.9933, 0.9039], ["O", 0.6343, 0.5854, 0.5265], ["O", 0.2904, 0.7821, 0.9787], ["O", 0.8624, 0.6843, 0.5103], ["Be", 0.518, 0.9554, 0.8843], ["O", 0.273, 0.2456, 0.9138], ["O", 0.0535, 0.2949, 0.233], ["N", 0.7651, 0.9145, 0.1354], ["O", 0.9653, 0.0873, 0.1999], ["O", 0.3018, 0.2207, 0.2852], ["O", 0.1618, 0.6326, 0.8169], ["N", 0.0552, 0.8812, 0.1086], ["Ta", 0.7939, 0.0752, 0.1857], ["O", 0.4691, 0.1185, 0.113], ["O", 0.4094, 0.6447, 0.4365], ["Ta", 0.7094, 0.0717, 0.6842], ["O", 0.5406, 0.2666, 0.8955], ["N", 0.7459, 0.8474, 0.3656], ["O", 0.6282, 0.6497, 0.0829], ["O", 0.1581, 0.1039, 0.695], ["O", 0.4751, 0.0345, 0.3537], ["Ta", 0.5102, 0.288, 0.6946], ["O", 0.6091, 0.1067, 0.536], ["O", 0.1979, 0.0195, 0.3286], ["N", 0.7473, 0.5941, 0.2866], ["O", 0.5402, 0.8139, 0.226], ["Ta", 0.566, 0.2552, 0.0527], ["O", 0.6191, 0.0002, 0.7997], ["O", 0.9068, 0.0075, 0.9734], ["O", 0.0199, 0.2174, 0.9937], ["Ta", 0.8885, 0.8484, 0.0181], ["O", 0.3324, 0.4518, 0.2899], ["O", 0.0035, 0.8542, 0.3606], ["Be", 0.3882, 0.3366, 0.2418], ["O", 0.7214, 0.3704, 0.4218], ["O", 0.9923, 0.9262, 0.5942], ["Ta", 0.1734, 0.8143, 0.8659], ["O", 0.199, 0.7136, 0.2746], ["O", 0.0127, 0.1162, 0.4485], ["O", 0.9989, 0.5135, 0.6869], ["O", 0.9942, 0.274, 0.6189], ["O", 0.3499, 0.4827, 0.9227], ["O", 0.5216, 0.8434, 0.5077], ["Ta", 0.8821, 0.8455, 0.4888], ["O", 0.6746, 0.2412, 0.7029], ["O", 0.9953, 0.7589, 0.8919], ["O", 0.1962, 0.4074, 0.075], ["N", 0.7102, 0.1056, 0.3299], ["Ta", 0.9736, 0.587, 0.8304], ["O", 0.397, 0.0177, 0.8853], ["Ta", 0.2766, 0.5844, 0.3585], ["Ta", 0.772, 0.5359, 0.1115], ["O", 0.7205, 0.1807, 0.0777], ["N", 0.753, 0.9452, 0.5659], ["Ta", 0.1342, 0.869, 0.2573], ["O", 0.8746, 0.0916, 0.7217], ["O", 0.17, 0.5412, 0.4741], ["Ta", 0.6978, 0.6767, 0.8381], ["O", 0.3221, 0.9023, 0.1837], ["Ta", 0.6128, 0.2452, 0.4059], ["O", 0.2076, 0.424, 0.682], ["Ta", 0.4233, 0.7963, 0.0934], ["O", 0.2415, 0.8568, 0.7337], ["O", 0.5079, 0.3044, 0.527], ["Ta", 0.0403, 0.3629, 0.0697], ["N", 0.6396, 0.4207, 0.0817], ["O", 0.404, 0.6291, 0.1192], ["O", 0.8506, 0.7102, 0.1242], ["O", 0.5663, 0.5664, 0.8823], ["O", 0.9067, 0.4457, 0.1413], ["O", 0.4169, 0.3583, 0.0897], ["Ta", 0.2797, 0.1116, 0.8247], ["O", 0.5252, 0.2893, 0.2741], ["O", 0.5246, 0.8533, 0.9775], ["O", 0.8155, 0.5718, 0.944], ["Ta", 0.3033, 0.528, 0.7634], ["Ta", 0.7042, 0.769, 0.22], ["Be", 0.3012, 0.3615, 0.996], ["O", 0.0128, 0.4593, 0.9266], ["O", 0.8247, 0.6384, 0.7414], ["O", 0.2108, 0.0962, 0.1181], ["O", 0.3746, 0.6504, 0.6713], ["O", 0.9352, 0.4652, 0.4607]]}, "run_times": ["r²SCAN and HSE06 on the channel in our DFT code, 2 runs (3 to 12 atoms): 24 to 45 s each on 16 vCPUs (AMD EPYC, Intel Xeon).", "melt, quench and vibrations of the glass with PET-MAD, 6 runs (97 atoms): 979 to 2,559 s each on 4 vCPUs (AMD EPYC, Intel Xeon).", "r²SCAN relaxation of the glass in our DFT code, 6 runs (97 atoms): 176 to 738 s each on 16 vCPUs (AMD EPYC, Intel Xeon).", "levels of the glass in our DFT code, once with HSE06 and twice with dielectric-dependent PBE0, 6 runs (97 atoms): 195 to 451 s each on 16 vCPUs (AMD EPYC).", "melt and quench of the film with PET-MAD, 16 runs (138 atoms): 1,253 to 2,501 s each on 4 vCPUs (AMD EPYC, Intel Xeon).", "relaxation of the sheet on the film with PET-MAD and D3, 16 runs (174 atoms): 424 to 708 s each on 4 vCPUs (AMD EPYC, Intel Xeon).", "r²SCAN+rVV10 relaxation of the stack in our DFT code, 16 runs (174 atoms): 92 to 639 s each on 16 vCPUs (AMD EPYC, Intel Xeon)."]}